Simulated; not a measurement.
{"formula": "C6H4AgN5", "space_group": "P-1", "property": "surface energy and band edges", "of": {"face": "(0 2 1)", "termination": "H, with AgCNH2 at 0.37 Å beneath it as cut"}, "method": {"name": "r²SCAN+rVV10 on a slab, with HSE06 for the band edges that are marked so", "program": "dft", "known_error": "In our tests on ten faces, ionisation energies were on average 0.4 eV off in HSE06 and 0.8 in r²SCAN, and up to 1.1 and 1.7 too low (MgO), and seven faces' affinities 0.3 and 0.4 eV off on average, and up to 0.9 and 1.2; the surface energy is untested."}, "notes": ["Layers, chains or molecules can stay where the learned potential left them, with forces under the limit, so the outer atoms' moves are unsure.", "The cut breaks 2.0 Ag–N (2.33 Å) bonds per nm², for the two new faces together.", "The slab is bare and stoichiometric. A learned potential (PET-OMat) chose its cut and starting positions, from which r²SCAN+rVV10 relaxed it, with its middle held. A reconstruction may have been missed.", "The remaining notes are on the crystal's structure and ground state.", "The gap in r²SCAN+rVV10 is typically 20 to 30% too narrow, by our tests."], "structure": {"cell": {"a": 6.23, "b": 7.463, "c": 7.937, "alpha": 77.89, "beta": 77.11, "gamma": 67.68}, "sites": [["Ag", "2i", 0.2204, 0.1534, 0.4001], ["C", "2i", 0.008, 0.2815, 0.9505], ["C", "2i", 0.1168, 0.5667, 0.1659], ["C", "2i", 0.12, 0.8022, 0.8978], ["C", "2i", 0.2237, 0.4579, 0.6633], ["C", "2i", 0.2516, 0.2236, 0.9207], ["C", "2i", 0.3616, 0.3111, 0.7734], ["N", "2i", 0.0123, 0.478, 0.3046], ["N", "2i", 0.0296, 0.9153, 0.7568], ["N", "2i", 0.2118, 0.9505, 0.6499], ["N", "2i", 0.3501, 0.7689, 0.8798], ["N", "2i", 0.4024, 0.8628, 0.724], ["H", "2i", 0.3074, 0.5098, 0.1412], ["H", "2i", 0.301, 0.5317, 0.547], ["H", "2i", 0.3521, 0.1131, 1.013], ["H", "2i", 0.4483, 0.7342, 0.2543]], "relaxed_in": "r²SCAN+rVV10", "starting_structure": "a measured one from the Crystallography Open Database", "slab": {"atoms": 192, "thickness_A": 19.8, "surface_cell": {"a": 6.23, "b": 16.06, "gamma": 92.5}}}, "values": {"surface_energy_J_per_m2": 0.18, "ionisation_energy_eV": 5.79, "electron_affinity_eV": 2.91, "ionisation_energy_hse06_eV": 6.52, "electron_affinity_hse06_eV": 2.51, "gap_at_face_eV": 2.88, "tensile_surface_stress_averaged_over_directions_N_per_m": 0.0, "outer_atoms_move_out_from_slab_middle_A": {"H": 0.09}}, "ground_state": {"method": "r²SCAN+rVV10", "program": "dft", "energy_above_hull_meV_per_atom": 303, "magnetic_order": "none"}, "notes_on_the_results": {"notes": ["Another cut of this face gives 0.21 J/m².", "The remaining notes are on the crystal's structure and ground state.", "Its volume ends 7% smaller than in the measured structure from which it began. The calculation leaves out thermal and zero-point expansion."]}, "run_times": {"this_property": ["The learned potential PET-OMat, first guess at the structure, which DFT may not use (32 atoms): 25 s on 4 vCPUs (AMD EPYC).", "The learned potential PET-OMat, screening and relaxations of candidate slabs, 4 runs: from 4.4 min (at most 128 atoms, 1 face) to 18 min (at most 128 atoms, 16 faces) on 16 vCPUs, summing to 36 min.", "r²SCAN+rVV10 relaxation in a fixed cell, 8 runs (cell with vacuum): from 31 s (64 atoms, 6 k-points, 8 steps) to 98 s (192 atoms, 4 k-points, 9 steps) on 16 vCPUs (AMD EPYC), summing to 9.3 min.", "r²SCAN+rVV10 single point, 15 runs: from 6 s (64 atoms, 4 k-points, cell with vacuum) to 87 s (192 atoms, 8 k-points, cell with vacuum) on 16 vCPUs, summing to 7.5 min.", "r²SCAN+rVV10 single point with band energies, 6 runs: from 5 s (32 atoms, 24 k-points, bands at 1 k-point) to 2.2 min (192 atoms, 8 k-points, bands at 17 k-points, cell with vacuum) on 16 vCPUs (AMD EPYC), summing to 7.3 min.", "HSE06 single point with band energies (32 atoms, 36 k-points, bands at 3 k-points): 33 s on 16 vCPUs (AMD EPYC).", "HSE06 single point, 4 runs (cell with vacuum): from 39 s (64 atoms, 4 k-points) to 2.5 min (128 atoms, 4 k-points) on 16 vCPUs (AMD EPYC), summing to 5.0 min.", "Together these used 18 vCPU-hours.", "These runs were for 4 cuts of its faces together."]}}